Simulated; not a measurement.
{"formula": "Ac2CoFeO6", "space_group": "P4/mmm", "property": "relaxed structure and formation energy", "method": {"name": "r²SCAN+U (U = 2.3 eV on Co and 2.5 eV on Fe)", "program": "dft", "known_error": "On oxides and halides with a U in our tests, it missed measured formation enthalpies by 0.03 eV per atom and volumes by 1% on average."}, "notes": ["A learned potential took the relaxation's first steps, and DFT finished it. No distortion of lower symmetry was looked for, except any that an order of spins or orbitals brings, so the crystal may be unstable against one.", "The values with spin–orbit coupling rest on a further run, with no atom moved and the spins started along c. All the others leave it out.", "The hull is built from a list of measured and predicted phases of these elements, in the same method. Most of those were relaxed by a learned potential and then loosely by DFT, which in a few left the potential's cell as it was.", "The energies of the metals with a U, and of O₂, F₂ and Cl₂, each have a shift that is fitted to measured formation enthalpies.", "A label such as O1 counts that element's sites, in the structure's order.", "The formation energy is relative to Co's fitted energy, Fe's fitted energy, fcc Ac and O₂'s fitted energy.", "Actinium has no stable isotope, so this crystal is radioactive.", "Its gap is called direct or indirect in the zone of the magnetic cell, which is twice as large as the crystal's primitive cell and folds its bands.", "In our tests on oxides, the gap in r²SCAN with a U missed measured ones by 0.5 eV on average, and was about as often too wide as too narrow.", "r²SCAN+U can choose the wrong magnetic order, or give one to a crystal that really has none."], "structure": {"cell": {"a": 5.541, "c": 3.939}, "sites": [["Co", "1a", 0, 0, 0], ["Fe", "1c", 0.5, 0.5, 0], ["Ac", "2e", 0, 0.5, 0.5], ["O", "1b", 0, 0, 0.5], ["O", "1d", 0.5, 0.5, 0.5], ["O", "4j", 0.2457, 0.2457, 0]], "relaxed_in": "r²SCAN+U (U = 2.3 eV on Co and 2.5 eV on Fe)", "before_relaxation": {"source": "a calculated one from the Alexandria database", "space_group": "P4/mmm", "cell": {"a": 5.57, "c": 3.952}, "sites": [["Co", "1a", 0, 0, 0], ["Fe", "1c", 0.5, 0.5, 0], ["Ac", "2e", 0, 0.5, 0.5], ["O", "1b", 0, 0, 0.5], ["O", "1d", 0.5, 0.5, 0.5], ["O", "4j", 0.2454, 0.2454, 0]]}}, "values": {"formation_energy_eV_per_atom": -2.697, "energy_above_hull_meV_per_atom": 8, "band_gap_eV": 1.92, "gap_is_direct": false, "least_direct_gap_eV": 2.03, "density_g_per_cm3": 9.13, "volume_Å3_per_atom": 12.09, "magnetic_order": "antiferromagnetic", "kind_of_order_is_decided_in_this_method": true, "net_moment_μB_per_formula_unit": 0.0, "formation_energy_with_spin_orbit_eV_per_atom": -2.692, "band_gap_with_spin_orbit_eV": 1.9, "dimensions_of_bonding": 3, "is_polar": false, "nearest_neighbours_Å": {"Co–O": 1.93, "Fe–O": 1.97, "Ac–O": 2.77}, "neighbours": {"Co": "6 O (4 at 1.93 and 2 at 1.97 Å) [CoO₆ octahedron]", "Fe": "6 O (2 at 1.97 and 4 at 1.99 Å) [FeO₆ octahedron]", "Ac": "12 O (4 at 2.77 and 8 at 2.78 Å) [AcO₁₂ cuboctahedron]", "O1": "2 Co at 1.97 Å (180° apart) and 4 Ac at 2.77 Å", "O2": "2 Fe at 1.97 Å (180° apart) and 4 Ac at 2.77 Å", "O3": "1 Co at 1.93 Å, 1 Fe at 1.99 Å (Co–O–Fe 180°) and 4 Ac at 2.78 Å"}, "shortest_distances_of_other_pairs_Å": {"Co–Ac": 3.4, "Fe–Ac": 3.4, "Co–Fe": 3.92, "Ac–Ac": 3.92, "Co–Co": 3.94, "Fe–Fe": 3.94}, "lowest_mixture_of_other_formulas": [{"formula": "Ac4Co3FeO12", "space_group": "P-1", "share_of_atoms": 0.667, "formation_energy_eV_per_atom": -2.623, "structure_is_by_analogy": true}, {"formula": "AcFeO3", "space_group": "R-3c", "share_of_atoms": 0.333, "formation_energy_eV_per_atom": -2.849, "structure_is_by_analogy": true}], "energy_above_that_mixture_meV_per_atom": 2}, "notes_on_the_results": {"notes": ["Through its 6 O, Co shares faces with 8 Ac, and corners with 2 Co (Co–O–Co 180°) and 4 Fe. Through its 6 O, Fe shares faces with 8 Ac, and corners with 4 Co and 2 Fe (Fe–O–Fe 180°). Through its 12 O, Ac shares faces with 4 Co, 4 Fe and 6 Ac, and corners with 12 Ac.", "The crystal lies 8 meV per atom above another structure of this formula, one from our own calculations in space group C2/m. That structure has a formation energy of −2.705 eV per atom and 12.1 Å³ per atom, and is listed with 10 atoms in its primitive cell. On its own mesh of k-points, that structure's gap is 2.1 eV in r²SCAN+U (a full calculation may find another magnetic order, and a gap that differs by about 1 eV).", "Occupations of the d shells' natural orbitals, out of 1 for each spin, with U = 2.3 eV on Co and 2.5 eV on Fe: Co, majority 0.99 × 3, 0.41, 0.32 and minority 0.99 × 3, 0.27, 0.25; Fe, majority 1.00 × 3, 0.98 × 2 and minority 0.28, 0.24, 0.12, 0.11 × 2."]}, "run_times": {"relaxation_and_ground_state": ["The learned potential PET-OMat, first guess at the structure, which DFT may not use (10 atoms): 13 s on 4 vCPUs (AMD EPYC).", "r²SCAN+U single point, 21 runs: from 13 s (10 atoms, 72 k-points, light settings) to 4.8 min (10 atoms, 200 k-points, spin-polarised, light settings) on 4 vCPUs (Intel Xeon), summing to 21 min.", "r²SCAN+U single point, 3 runs (20 atoms, spin-polarised, light settings): from 27 s (90 k-points) to 3.0 min (100 k-points) on 16 vCPUs, summing to 5.3 min.", "r²SCAN+U search for the lowest filling of the orbitals, 2 runs (10 atoms, spin-polarised, light settings): 3.0 min (16 k-points) and 3.7 min (36 k-points) on 4 vCPUs (Intel Xeon).", "r²SCAN+U relaxation (10 atoms, 144 k-points, spin-polarised, 7 steps): 6.5 min on 4 vCPUs (Intel Xeon).", "r²SCAN+U relaxation, 4 runs (spin-polarised): from 35 s (20 atoms, 150 k-points, 2 steps) to 67 s (20 atoms, 36 k-points, 7 steps) on 16 vCPUs, summing to 3.6 min.", "r²SCAN+U single point with band energies, 2 runs (20 atoms, 150 k-points, spin-polarised): 89 s (bands at 80 k-points) and 94 s (bands at 92 k-points) on 16 vCPUs (Intel Xeon).", "r²SCAN+U single point with band energies (20 atoms, 24 k-points, bands at 12 k-points, spin-polarised): 48 s on 4 vCPUs (Intel Xeon).", "r²SCAN+U+SOC single point with band energies (20 atoms, 24 k-points, bands at 12 k-points): 4.6 min on 16 vCPUs (Intel Xeon).", "Together these used 6.7 vCPU-hours."]}}